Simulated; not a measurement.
{"formula": "Ba2RuRhGa6", "space_group": "Immm", "property": "plasma frequency and Fermi velocity", "method": {"name": "r²SCAN", "program": "The DFT code and BoltzTraP2 26.3.1", "known_error": "In our tests on 28 metals, its plasma frequencies missed the measured ones by 13% in the median and were mostly too high, most of all in the magnets Fe and FeSn, at 1.7 and 2.6 times the measured."}, "notes": ["BoltzTraP2 interpolated the bands from 171 irreducible k-points. The sums over the Fermi surface are at 300 K, without spin–orbit coupling. The plasma frequency is Drude's, unscreened. All electrons are taken to have one mean free path λ, which isn't calculated. Correlations that make electrons heavier are left out."], "structure": {"cell": {"a": 6.834, "b": 6.838, "c": 9.604}, "sites": [["Ba", "4i", 0, 0, 0.2836], ["Ru", "2b", 0, 0.5, 0.5], ["Rh", "2d", 0.5, 0, 0.5], ["Ga", "4j", 0.5, 0, 0.2498], ["Ga", "8n", 0.2146, 0.214, 0]], "relaxed_in": "r²SCAN", "starting_structure": "a calculated one from the Alexandria database"}, "values": {"plasma_frequency_eV": 1.87, "rms_fermi_velocity_1e5_m_per_s": 2.62, "resistivity_times_mean_free_path_1e-16_ohm_m2": 42.3, "lowest_plasma_frequency_eV": 1.7, "highest_plasma_frequency_eV": 2.07, "resistivity_times_mean_free_path_along_best_axis_1e-16_ohm_m2": 36.7, "resistivity_times_mean_free_path_along_worst_axis_1e-16_ohm_m2": 49.9}, "ground_state": {"method": "r²SCAN", "program": "dft", "energy_above_hull_meV_per_atom": 35, "magnetic_order": "none"}, "notes_on_the_results": {"notes": ["The plasma frequency is 2.07 eV along c, 1.82 along b and 1.70 along a, with a root mean square of 1.87. On their own k-mesh, these sums have 0.44 states per eV and atom at the Fermi level.", "The resistivity times λ is 36.7 × 10⁻¹⁶ Ω m² along c, 42.4 along a and 49.9 along b, with a harmonic mean of 42.3."]}, "run_times": {"this_property": ["r²SCAN single point with band energies, 3 runs (10 atoms, 192 k-points): from 11 s (bands at 64 k-points) to 26 s (bands at 320 k-points) on 16 vCPUs (AMD EPYC), summing to 49 s.", "BoltzTraP2, band interpolation and Boltzmann transport, 2 runs (10 atoms, 3 bands): 3 s (64 irreducible k-points) and 3 s (171 irreducible k-points) on 4 vCPUs (AMD EPYC).", "Together these used 13 vCPU-minutes."]}}